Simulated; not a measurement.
{"property": "capture of carriers at a defect's level", "host": "β-Si₃N₄", "formula": "Si3N4", "space_group": "P6_3/m", "defect": "Sb on a site of Si", "symbol": "Sb_Si", "level": "(0/-1)", "method": "Every value is calculated by DFT, and not measured, in our plane-wave PAW DFT code. Each is under its method's name: the screened hybrid HSE06; DD-r²SCAN, which is r²SCAN with a share of 1/ε∞ = 0.248 of unscreened exact exchange; the middle-range hybrid HISS; or plain r²SCAN, whose gap is too narrow. The cell has 168 sites, on r²SCAN's lattice, with one mean-value k-point and smooth cutoffs centred on 480 eV (HSE06 and HISS) and 510 eV (DD-r²SCAN and r²SCAN). Each charge's start came from a search of many sites, shapes and spins in r²SCAN and HSE06. HSE06 relaxed those starts. To find two states that a downhill path joins, one charge's structure is then given the other charge and relaxed. Each method relaxed both states at those spins, and followed each along the line through the minima, with closed shells kept unpolarised. Lower electronic states were searched for at both minima's structures, and not at the other points. The points take a looser SCF tolerance than the default, which moved a test's energy by under 0.2 meV. Where the carrier leaves its orbital on the defect, the difference of the two curves is extended as a straight line. Levels have Kumagai and Oba's correction (Phys. Rev. B 89, 195205), and count from that method's own band edges. The ions beyond the cell are added, as a second vibration that a point charge displaces, to the relaxation energies, Huang–Rhys factors, light, barriers and cross-sections. Cross-sections follow Alkauskas, Yan and Van de Walle (Phys. Rev. B 90, 075202), on each method's anharmonic curves. All take HSE06's electron–phonon coupling with the bands within 26 meV of the edge, uncorrected for the cell's charge, and a point charge's Sommerfeld factor at HSE06's harmonic mean mass. That analysis is by our own code. There is no spin–orbit coupling, dispersion term, vibrational entropy or narrowing of the gap by vibrations.", "lab_check": {"result": "This kind missed most of the marks that were set before it was compared with measurements. Only its levels passed. The figures are HSE06's, mostly for Si, Ge and GaN, and no gate oxide or silicon nitride was checked.", "levels": "Passed in HSE06 and DD-r²SCAN, and missed in the other two. 55 of 57 were found, and missed by 0.13 eV on average (10% of the gap), and by up to 0.67. DD-r²SCAN's missed by 0.13, HISS's by 0.18 and r²SCAN's by 0.28. Differences within a host missed by 0.14 eV, which is 90% of their mean size, though those over 0.2 eV had the right sign in 93% of pairs. The only three in oxides (Ga₂O₃ and ZnO) were all about 0.4 eV too shallow (34 to 71% of their depth). HSE06's gaps of GaN and AlN are 8% too narrow, and the other hybrids' 5 to 16% too wide. Oxides' gaps may be further off.", "relaxation_energies": "Missed. 20 were too large by 0.17 eV on average (53% of the measured mean), as an offset and not a factor, and the other hybrids' were larger still. In GaN about 0.07 eV of that comes from how the measured ones are defined. Changes within a host were good to 28%, and those over 0.1 eV had the right sign in 96% of pairs. Ten phonon energies were 37% too low, largely as they leave out the ions beyond the cell.", "light": "Missed. All 16 energies were too low, by 0.45 eV on average (17%; DD-r²SCAN's missed by 12% and HISS's by 11%) and by up to 1.3 in ZnO, though changes over 0.2 eV within a host all had the right sign. Ten widths in GaN were within 11% on average, but their order was unreliable.", "cross_sections": "Missed badly. 30 of 44 got a value. The 16 that release under three times their relaxation energy were off by a median factor of 10, and by up to 10⁵. The other 14 were off by a median factor of about 6,000, and by up to 10¹⁰ or more, nearly all too low, as were all 7 at attractive centres.", "barriers": "Missed. The cross-sections' own had a value for only 11, which missed by 0.02 eV on average, or as much as their size. Of the 16 classical barriers on the curves, 8 were under 0.1 eV, and the rest were 0.12 to 2.3 eV. So a high barrier or a small cross-section here doesn't show that the real capture is slow."}, "known_error": "A random sample, of 69 levels of 25 defects, was repeated in HSE06 in a cell about twice as large, at one k-point. In gaps over 2 eV the levels moved by 0.3% of the gap on average, the relaxation energies by 1.5% of their mean and the barriers by 5% of theirs. In narrower gaps those were 1.3%, 7% and 27%, the last mostly in a few cases. Cross-sections typically moved under twofold, but at worst by over 10⁵ (in Ge). By the later, fuller set of those repeats, about one in nine distances between the minima, and one in seven Huang–Rhys factors, moved by 10% or more. Searching 26 crossings in all coordinates changed their barriers by about 20% of their mean, and lowered 5 by over 0.1 eV. In a small cell, VASP's HSE06 repeated 172 sums of the two relaxation energies to 0.3% of their mean in the wider gaps, and to 0.5% in the narrower. In one more it ended in another electronic state, and was 55% higher. A barrier that rests on an extended curve is rough. Searching 47 defects again, with three times the random moves, found a state that was over 0.1 eV lower at 5 of their 154 stable charges (3%), all in oxides.", "definitions": "Q is the mass-weighted distance along the straight line from the higher charge's minimum (x = 0) to the lower's (x = 1). A charge's relaxation energy is its energy at the other's structure above its own minimum. Its phonon energy is from the cell's curvature along Q about that minimum, and its Huang–Rhys factor counts the phonons in its relaxation. A barrier on the curves is the least classical energy at which the two states meet, with the carrier at its band's edge. Tunnelling or a crossing off the line can make a real activation energy far lower, and a repulsive centre's field adds to it. Marcus's is (released − λ)²/4λ, for the mean relaxation energy λ, where the two are within twofold. A capture is inverted if it releases more than the final charge's relaxation energy. Light's energies are vertical ones, between the level and that band's edge. They're given where they lie in the gap and both charges keep the carrier on the defect, and don't show that it glows. A width is at half height, for a Gaussian. It takes one vibration along the line for all those in the cell, and so is narrower than they would give wherever soft and stiff ones both take part. A cross-section is for direct capture by many phonons alone, into one final structure, and is the coefficient over √(3kT/m), with the density-of-states mass. It leaves out capture through excited or hydrogen-like states, other vibrations, Auger capture and light, so a real one can be far larger. The carrier is taken to be in its band, though many oxides trap holes by themselves. A host's atom between the sites, with an empty site beside it, has sometimes just swung aside by about 1 Å, with its bonds whole. A small v is a vacancy.", "notes_with_values_in_HSE06_unless_they_name_another_method": ["Some of these results are doubtful; see the notes after them."], "band_gap_eV": {"HSE06": 5.77, "DD-r²SCAN": 6.95, "HISS": 6.62, "r²SCAN": 4.99}, "level_above_valence_band_eV": {"HSE06": 3.6, "DD-r²SCAN": 4.31, "HISS": 4.28, "r²SCAN": 2.99}, "distance_between_the_minima_u½Å": {"HSE06": 2.62, "DD-r²SCAN": 2.53, "HISS": 2.48, "r²SCAN": 2.65}, "longest_move_of_an_atom_Å": {"HSE06": 0.31, "DD-r²SCAN": 0.29, "HISS": 0.28, "r²SCAN": 0.33}, "part_of_each_relaxation_energy_from_ions_beyond_the_cell_eV": 0.21, "states": [{"charge": 0, "net_spin_μB": 1, "structure_in_HSE06": "One Sb lies on a 4-fold site of Si, with 4 N at 1.99 to 2.03 Å.", "relaxation_energy_eV": {"HSE06": 1.12, "DD-r²SCAN": 1.16, "HISS": 1.19, "r²SCAN": 1.09}, "phonon_energy_meV": {"HSE06": 31, "DD-r²SCAN": 33, "HISS": 35, "r²SCAN": 30}, "Huang_Rhys_factor": {"HSE06": 31.0, "DD-r²SCAN": 30.0, "HISS": 30.0, "r²SCAN": 31.0}}, {"charge": -1, "net_spin_μB": 0, "structure_in_HSE06": "One Sb lies 0.40 Å from a 4-fold site of Si, with 4 N at 2.04 to 2.12 Å.", "relaxation_energy_eV": {"HSE06": 1.16, "DD-r²SCAN": 1.19, "HISS": 1.23, "r²SCAN": 1.11}, "phonon_energy_meV": {"HSE06": 38, "DD-r²SCAN": 39, "HISS": 40, "r²SCAN": 37}, "Huang_Rhys_factor": {"HSE06": 27.0, "DD-r²SCAN": 27.0, "HISS": 27.0, "r²SCAN": 26.0}}], "electron_capture": {"reaction": "Sb_Si(0) + e⁻ → Sb_Si(-1)", "centre": "neutral", "energy_released_eV": {"HSE06": 2.17, "DD-r²SCAN": 2.64, "HISS": 2.34, "r²SCAN": 2.0}, "Marcus's_barrier_eV": {"HSE06": 0.23, "DD-r²SCAN": 0.45, "HISS": 0.27, "r²SCAN": 0.18}, "emitted_light_eV": {"HSE06": 1.01, "DD-r²SCAN": 1.45, "HISS": 1.12, "r²SCAN": 0.88}, "its_width_at_0_K_eV": {"HSE06": 0.53, "DD-r²SCAN": 0.55, "HISS": 0.56, "r²SCAN": 0.52}, "absorbed_light_that_frees_the_carrier_eV": {"HSE06": 3.29, "DD-r²SCAN": 3.8, "HISS": 3.54, "r²SCAN": 3.08}, "doubts_on_the_cross_section": "With the coupling at Sb_Si(0) instead, HSE06 gives 3.3e-18 cm².", "direct_multiphonon_cross_section_at_300_K_cm²": {"HSE06": 5.1e-16, "DD-r²SCAN": 3.4e-18, "HISS": 2.3e-16, "r²SCAN": 1.4e-15}, "its_range_among_the_hybrids_in_decades": 2.2, "in_HSE06": {"coupling_eV_per_u½Å": 0.11, "coupling_taken_at": "Sb_Si(-1)", "Sommerfeld_factor_at_300_K": 1.0, "coefficient_at_300_K_cm³_per_s": 7e-09, "cross_section_cm²": {"150 K": 3e-16, "450 K": 9.5e-16}, "its_activation_energy_near_300_K_eV": 0.03}}, "hole_capture": {"reaction": "Sb_Si(-1) + h⁺ → Sb_Si(0)", "centre": "attractive", "energy_released_eV": {"HSE06": 3.6, "DD-r²SCAN": 4.31, "HISS": 4.28, "r²SCAN": 2.99}, "barrier_on_the_curves_eV": {"DD-r²SCAN": "over 2.5", "HISS": "over 2.5"}, "Marcus's_barrier_eV": {"HSE06": 1.32, "DD-r²SCAN": 2.09, "HISS": 1.95, "r²SCAN": 0.81}, "emitted_light_eV": {"HSE06": 2.47, "DD-r²SCAN": 3.15, "HISS": 3.09, "r²SCAN": 1.9}, "its_width_at_0_K_eV": {"HSE06": 0.56, "DD-r²SCAN": 0.57, "HISS": 0.58, "r²SCAN": 0.55}, "absorbed_light_that_frees_the_carrier_eV": {"HSE06": 4.76, "DD-r²SCAN": 5.51, "HISS": 5.51, "r²SCAN": 4.1}, "doubts_on_the_cross_section": "In HSE06 the capture releases over three times its relaxation energy, where one vibration gives far too little, and other routes usually take over. An attractive centre often captures much faster through its hydrogen-like states.", "direct_multiphonon_cross_section_at_300_K_cm²": {"HSE06": 2.6e-24, "DD-r²SCAN": "under 1e-24", "HISS": "under 1e-24", "r²SCAN": 1.6e-20}, "in_HSE06": {"coupling_eV_per_u½Å": 0.034, "coupling_taken_at": "Sb_Si(0)", "Sommerfeld_factor_at_300_K": 21.0, "coefficient_at_300_K_cm³_per_s": 3e-17, "cross_section_cm²": {"150 K": "under 1e-24", "450 K": 1.5e-23}, "its_activation_energy_near_300_K_eV": 0.08}}, "agreement_between_methods": {"the_level_lies": {"in the gap's upper half": "HSE06, DD-r²SCAN, HISS and r²SCAN"}, "the_lower_barrier_on_the_curves_is": {"the electron's": "HSE06, DD-r²SCAN, HISS and r²SCAN"}, "the_electron's_capture_is": {"inverted": "HSE06, DD-r²SCAN, HISS and r²SCAN"}, "the_hole's_capture_is": {"inverted": "HSE06, DD-r²SCAN, HISS and r²SCAN"}, "range_of_λ_among_the_hybrids_as_percent_of_its_mean": 6}, "atoms_in_HSE06": {"orbital_that_takes_the_carrier": "By Löwdin's projections at x = 0.5 and one k-point, which can make like atoms differ, it has 39% on Sb1 (mostly s), 20% on N4 (mostly p), 18% on N3 (mostly p) and 6% on N1 (mostly p), and 1% on the half of the atoms that is furthest from the defect.", "bonds_and_near_distances_that_change_most_Å_from_0_to_-1": ["N2–Sb1 2.005 → 2.094", "N4–Sb1 2.028 → 2.117", "N3–Sb1 2.027 → 2.096", "N1–Sb1 1.985 → 2.039", "N4–Si1 1.669 → 1.638", "Si2–N3 1.669 → 1.639"], "columns": "atom | place at x = 0, in Å from the defect's middle | move to x = 1, in Å | moments at x = 0 and 1, in μB | Bader charges likewise", "nearest_atoms": ["Sb1 | 0.00 0.00 0.00 | 0.08 0.14 0.02 | 0.32 0.00 | 2.15 1.76", "N1 | 1.44 -1.37 0.00 | 0.01 0.00 -0.01 | 0.06 0.00 | -2.13 -2.18", "N3 | -0.30 0.88 -1.80 | -0.21 -0.02 -0.06 | 0.19 0.00 | -2.14 -2.24", "N4 | -0.30 0.88 1.80 | -0.30 -0.01 0.08 | 0.19 0.00 | -2.14 -2.25", "Si1 | -0.15 -0.21 3.06 | -0.06 0.01 0.01 | 0.02 0.00 | 3.20 3.19", "Si2 | -0.15 -0.21 -3.06 | -0.04 0.00 0.00 | 0.02 0.00 | 3.20 3.19"]}, "curves_in_HSE06": {"columns": "x | Q in u½Å | the cell's energy in eV above its own minimum, of Sb_Si(0) | of Sb_Si(-1). Brackets mark a point that the curve leaves out, as one charge's electrons are changing their state there or before it, and a dash one that wasn't obtained.", "points": ["-1.92 | -5.04 | 2.655 | –", "-1.49 | -3.90 | 1.475 | (3.531)", "-0.93 | -2.45 | 0.569 | 2.446", "-0.40 | -1.06 | 0.118 | 1.606", "0.00 | 0.00 | 0.000 | 0.953", "0.25 | 0.66 | 0.052 | 0.578", "0.50 | 1.31 | 0.218 | 0.273", "0.75 | 1.97 | 0.505 | 0.071", "1.00 | 2.62 | 0.918 | 0.000", "1.35 | 3.55 | 1.713 | 0.152", "1.70 | 4.46 | 2.720 | 0.604", "2.06 | 5.40 | 3.993 | 1.397", "2.44 | 6.41 | 5.571 | 2.590"]}, "host_crystal": {"primitive_cell_Å": ["0.0000 0.0000 -2.9061", "3.8027 -6.5865 0.0000", "-7.6055 0.0000 0.0000"], "supercell_matrix": [[0, 2, 1], [0, 1, -1], [-4, -1, 0]], "nearest_image_Å": 13.2, "means_over_directions_in_r²SCAN": {"optical_permittivity": 4.02, "static_permittivity": 7.75, "mean_longitudinal_optical_phonon_meV": 130}, "masses_of_one_band_and_valley_in_HSE06": {"electron": {"density_of_states": 0.71, "harmonic_mean": 0.47}, "hole": {"density_of_states": 1.0, "harmonic_mean": 0.96}}}, "notes_on_the_results": {"notes_with_values_in_HSE06_unless_they_name_another_method": ["Sb_Si(0) is never the lowest charge (a negative U), by at least 0.51 eV: +1 and -1 are equal at 2.90 eV from the valence band's edge.", "This Sb_Si(-1) lies 1.21 eV above the lowest that was found at that charge, and so is metastable. The level between the two charges' lowest states is at 2.38 eV from the valence band's edge."]}, "run_times": ["HSE06 relaxation and search for lower electronic states in our DFT code, 4 runs (168 atoms): 14 to 24 s each on one H200.", "HSE06 in our DFT code: both charges' relaxations, the points of both curves, and the searches for lower electronic states (168 atoms): 120 s on one H200.", "HSE06 relaxation of the perfect supercell, and band edges in the primitive cell, in our DFT code (168 atoms): 27 s on one H200.", "HSE06 electron–phonon couplings with the band edges in our DFT code (168 atoms): 85 s on one H200.", "DD-r²SCAN in our DFT code: both charges' relaxations, the points of both curves, and the searches for lower electronic states (168 atoms): 172 s on one H200.", "DD-r²SCAN relaxation of the perfect supercell, and band edges in the primitive cell, in our DFT code (168 atoms): 17 s on one H200.", "HISS in our DFT code: both charges' relaxations, the points of both curves, and the searches for lower electronic states (168 atoms): 186 s on one H200.", "HISS relaxation of the perfect supercell, and band edges in the primitive cell, in our DFT code (168 atoms): 37 s on one H200.", "r²SCAN in our DFT code: both charges' relaxations, the points of both curves, and the searches for lower electronic states (168 atoms): 440 s on 32 vCPUs (AMD EPYC).", "r²SCAN relaxation of the perfect supercell, and band edges in the primitive cell, in our DFT code (168 atoms): 12 s on 32 vCPUs (AMD EPYC)."]}